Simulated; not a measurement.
{"formula": "Co3TeO6", "space_group": "C2/c", "property": "orbital make-up of the electronic states", "method": {"name": "r²SCAN+U (U = 2.3 eV on Co), with Löwdin's projections of the states", "program": "our DFT code", "known_error": "In our tests on eleven compounds of Cr to Ni, VASP's U, which acts on other orbitals than our DFT code's, gave the d states 1 to 9 points more of the valence edge, in one made the lowest empty state another band's, and moved the d states' centre up by up to 0.4 eV and the anion's p down by up to 0.6 in the five where those were compared, while another choice of orbitals often changes a share by 10 to 60% of itself."}, "notes": ["Our DFT code projects the states on free atoms' orbitals, made orthogonal by Löwdin's method, and our own script averages over energy, so counts and shares are approximate.", "A shell's centre is the mean energy of the middle 80% of its filled states, over all its element's atoms, and its marks are the means around their 10% and 90% points. Its count includes its share of the bonds, so a formally empty shell has one too.", "What a shell has below the lowest energy that is counted, as in the 2s bands of N, O and F, is left out, so its count can be short.", "Energies are from the valence-band top, and states are counted down to −12 eV, or −17 for Te 5s. A shell may have gaps between its marks, so its centre is a mean and needn't be a level. Weight in a distant band can pull a mark far out, and the centre too.", "The U lowers the filled states of the shell that it acts on and raises the empty ones, so these figures depend on its size.", "The shares of the highest filled and the lowest empty state are means over any states that are degenerate with them. Those within 0.3 eV can differ, since a flatter band nearby can outweigh that state.", "These states are calculated without spin–orbit coupling, which would split Te 5p.", "The remaining notes are on the crystal's structure and ground state.", "In our tests on oxides, the gap in r²SCAN with a U missed measured ones by 0.5 eV on average, and was about as often too wide as too narrow.", "r²SCAN+U can choose the wrong magnetic order, or give one to a crystal that really has none."], "caution": "Some of these results are doubtful; see the notes after them.", "structure": {"cell": {"a": 14.821, "b": 8.857, "c": 10.382, "beta": 95.03}, "sites": [["Co", "4e", 0, 0.1893, 0.25], ["Co", "8f", 0.0247, 0.3456, 0.5379], ["Co", "8f", 0.1398, 0.1446, 0.7687], ["Co", "8f", 0.1637, 0.2929, 0.0544], ["Co", "8f", 0.2038, 0.1381, 0.4261], ["Te", "4a", 0, 0, 0], ["Te", "8f", 0.1617, 0.4996, 0.3006], ["O", "8f", 0.0705, 0.015, 0.1627], ["O", "8f", 0.0728, 0.1602, 0.9336], ["O", "8f", 0.0728, 0.1646, 0.4386], ["O", "8f", 0.0808, 0.486, 0.9377], ["O", "8f", 0.0936, 0.346, 0.2027], ["O", "8f", 0.1038, 0.3422, 0.6968], ["O", "8f", 0.2271, 0.338, 0.8901], ["O", "8f", 0.2372, 0.3506, 0.3955], ["O", "8f", 0.2493, 0.4733, 0.1698]], "relaxed_in": "r²SCAN+U (U = 2.3 eV on Co)", "starting_structure": "a measured one from the Crystallography Open Database"}, "values": {"filled_shells": {"Co 3d": {"electrons_per_atom": 7.2, "centre_eV": -2.7, "lower_mark_eV": -5.4, "upper_mark_eV": -0.5}, "Te 5s": {"electrons_per_atom": 0.7, "centre_eV": -10.5, "lower_mark_eV": -10.8, "upper_mark_eV": -7.0}, "Te 5p": {"electrons_per_atom": 1.2, "centre_eV": -6.44, "lower_mark_eV": -7.2, "upper_mark_eV": -3.0}, "O 2p": {"electrons_per_atom": 5.1, "centre_eV": -3.62, "lower_mark_eV": -6.7, "upper_mark_eV": -1.0}}, "shares_within_0.3_eV_of_the_valence_band_top_percent": {"Co 3d": 60, "O 2p": 38, "the rest": 2}, "shares_within_0.3_eV_of_the_conduction_band_bottom_percent": {"O 2p": 23, "Te 5s": 19, "Co 3d": 5, "the rest": 53}, "shares_of_the_highest_filled_state_percent": {"Co 3d": 50, "O 2p": 48, "the rest": 2}, "shares_of_the_lowest_empty_state_percent": {"O 2p": 19, "Te 5s": 18, "Co 3d": 4, "the rest": 59}}, "ground_state": {"method": "r²SCAN+U", "program": "our DFT code", "energy_above_hull_meV_per_atom": 0, "magnetic_order": "antiferromagnetic"}, "notes_on_the_results": {"notes": ["The rest of the states lies in shells that aren't named, such as most elements' outer s, or in no orbital, as between the atoms. At the conduction-band bottom it is so large that the named shells are a poor description. Most metals' empty p shells aren't projected on, so their neighbours' counts and shares take in part of that weight.", "The remaining notes are on the crystal's structure and ground state.", "The electrons with a U may settle in several states, and this is the lowest that a search found in this cell."]}, "run_times": {"this_property": ["Our DFT code, r²SCAN+U single point with density of states (60 atoms, 48 k-points, 384-point k-mesh for the density of states, spin-polarised): 32 min on 16 vCPUs (AMD EPYC)."]}}